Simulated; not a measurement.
{"formula": "LuPtBi", "space_group": "F-43m", "property": "relaxed structure and ground state", "method": {"name": "r²SCAN0", "program": "dft", "in_general": "The crystal is relaxed with density functional theory in a plane-wave PAW code, using r²SCAN0, a hybrid of r²SCAN with a quarter of exact exchange, with spin. DFT starts from a learned potential's guess (PET-MAD or PET-OMat) where that lies near the starting structure, and from the starting structure too where the guess goes far. A few collinear magnetic orders are tried wherever a moment survives, and the relaxation keeps the starting symmetry unless such an order lowers it. All this is at 0 K, for perfectly ordered crystals, without zero-point energy, spin–orbit coupling, a Hubbard U or long-range dispersion forces. Here r²SCAN relaxes each crystal first and searches its magnetic orders. r²SCAN0 then relaxes it again on a coarser k-mesh, and its energy is corrected to the usual mesh by the change that r²SCAN shows between the two. In HSE06, where we tested it, that leaves an error of about 2 meV per atom in an insulator, and up to 20 in a metal. Where both functionals give a crystal no moments and a gap of over 0.15 eV, and r²SCAN shows that the coarser mesh displaces its structure, that is corrected in the same way."}, "notes": ["r²SCAN0 began from r²SCAN's result, and ran on a coarser k-mesh. Its energy is corrected to the usual mesh by the change that r²SCAN shows between the two, which in a metal leaves it uncertain by 5 to 20 meV per atom."], "caution": "Some of these results are doubtful; see the notes after them.", "structure": {"cell": {"a": 6.591}, "sites": [["Lu", "4a", 0, 0, 0], ["Pt", "4c", 0.25, 0.25, 0.25], ["Bi", "4b", 0.5, 0.5, 0.5]], "relaxed_in": "r²SCAN0", "starting_structure": "a calculated one from the Materials Project", "before_relaxation": {"space_group": "F-43m", "cell": {"a": 6.612}, "sites": [["Lu", "4a", 0, 0, 0], ["Pt", "4c", 0.25, 0.25, 0.25], ["Bi", "4b", 0.5, 0.5, 0.5]]}}, "values": {"volume_Å3_per_atom": 23.87, "density_g_per_cm3": 13.43, "magnetic_order": "none"}, "notes_on_the_results": {"notes": ["Relaxed LuPtBi: space group F-43m, 3 atoms in the primitive cell, 23.87 Å³ per atom, 13.43 g/cm³", "Neighbours: Lu has 4 Pt at 2.85 Å and 6 Bi at 3.30 Å. Pt has 4 Lu at 2.85 Å and 4 Bi at 2.85 Å. Bi has 4 Pt at 2.85 Å and 6 Lu at 3.30 Å.", "Formation energy: −1.313 eV per atom, from hcp Lu (space group P6_3/mmc, ferromagnetic in the lowest state that our search found in r²SCAN0, unlike the real metal), fcc Pt (space group Fm-3m; taken without spin, since in our test a weakly magnetic state that lay 0.09 eV per atom lower on a coarse k-mesh couldn't be kept through a relaxation) and rhombohedral Bi (space group R-3m).", "Magnetism: no moments. No lower state with moments came from a search in r²SCAN, or from a start with high spins in r²SCAN0.", "r²SCAN had relaxed the crystal to 24.19 Å³ per atom.", "Band gap (r²SCAN0): not settled. The run ends with no gap, but an unscreened hybrid keeps a slight overlap of bands that its start had, so a gap of a few tenths of an eV isn't ruled out."], "on_the_method": {"caveats": ["Formation energy: −1.313 eV per atom, from hcp Lu (space group P6_3/mmc, ferromagnetic in the lowest state that our search found in r²SCAN0, unlike the real metal), fcc Pt (space group Fm-3m; taken without spin, since in our test a weakly magnetic state that lay 0.09 eV per atom lower on a coarse k-mesh couldn't be kept through a relaxation) and rhombohedral Bi (space group R-3m)."]}}, "run_times": {"this_calculation": ["r²SCAN single point, 6 runs (3 atoms): from 4 s (432 k-points, light settings) to 9 s (14×14×14 k-mesh) on 4 vCPUs (AMD EPYC), summing to 40 s.", "r²SCAN relaxation, 2 runs (3 atoms): 6 s (8×8×8 k-mesh, 4 steps) and 13 s (14×14×14 k-mesh, 3 steps) on 4 vCPUs (AMD EPYC).", "r²SCAN0 single point, 3 runs (3 atoms, 7×7×7 k-mesh): from 25 s to 6.2 min (spin-polarised) on 16 vCPUs (AMD EPYC), summing to 7.6 min.", "r²SCAN0 single point, with its SCF unconverged (3 atoms, 7×7×7 k-mesh, spin-polarised): 5.7 min on 16 vCPUs (AMD EPYC).", "r²SCAN0 relaxation (3 atoms, 7×7×7 k-mesh, 4 steps): 72 s on 16 vCPUs (AMD EPYC).", "Together these used 3.9 vCPU-hours."]}}